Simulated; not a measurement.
{"formula": "ZrRuPtIn", "space_group": "F-43m", "property": "relaxed structure and formation energy", "method": {"name": "r²SCAN", "program": "dft", "known_error": "On alloys and other crystals with few anions or none in our tests, it missed measured formation enthalpies by 0.05 eV per atom and volumes by 1.5% on average. Its competing phases and elements may have used any of our builds. Put on one zero, their energies agreed within 0.13 meV per atom in nine of ten, but about one magnetic run in fifty ended in another state."}, "notes": ["A learned potential took the relaxation's first steps, and DFT finished it. No distortion of lower symmetry was looked for, except any that an order of spins or orbitals brings, so the crystal may be unstable against one.", "The values with spin–orbit coupling rest on a further run, with no atom moved and the spins started along c. All the others leave it out.", "The hull is built from a list of measured and predicted phases of these elements, in the same method. Most of those were relaxed by a learned potential and then loosely by DFT, which in a few left the potential's cell as it was.", "In our tests the cohesive energies of 22 transition metals missed by 0.4 eV per atom on average, and a compound carries its elements' errors in proportion.", "The states at the Fermi level are averaged over about 0.1 eV.", "Our list of phases has no other structure of this formula, so none was compared.", "The magnetic orders were compared without spin–orbit coupling, which is strong on Ru, and can change which is lowest.", "r²SCAN can give a metal moments that are too large, or that the real one lacks, and can choose the wrong order."], "values": {"formation_energy_eV_per_atom": -0.661, "energy_above_hull_meV_per_atom": 74, "cohesive_energy_eV_per_atom": 5.68, "band_gap_eV": 0.0, "states_at_fermi_level_per_eV_per_atom": 0.39, "unenhanced_sommerfeld_coefficient_mJ_per_K2_per_mol_of_atoms": 0.92, "density_g_per_cm3": 11.95, "volume_Å3_per_atom": 17.45, "magnetic_order": "antiferromagnetic", "kind_of_order_is_decided_in_this_method": true, "net_moment_μB_per_formula_unit": 0.0, "formation_energy_with_spin_orbit_eV_per_atom": -0.652, "band_gap_with_spin_orbit_eV": 0.0, "states_at_fermi_level_with_spin_orbit_per_eV_per_atom": 0.4, "dimensions_of_bonding": 3, "is_polar": false, "nearest_neighbours_Å": {"Ru–In": 2.83, "Zr–Pt": 2.83, "Zr–Ru": 2.83}, "neighbours": {"Zr": "4 Ru at 2.83 Å, 4 Pt at 2.83 Å and 6 In at 3.27 Å", "Ru": "4 In at 2.83 Å, 4 Zr at 2.83 Å and 6 Pt at 3.27 Å", "Pt": "4 Zr at 2.83 Å, 4 In at 2.83 Å and 6 Ru at 3.27 Å", "In": "4 Ru at 2.83 Å, 4 Pt at 2.83 Å and 6 Zr at 3.27 Å"}, "lowest_mixture_of_other_formulas": [{"formula": "Zr3Ru4In", "space_group": "R-3m", "share_of_atoms": 0.5, "formation_energy_eV_per_atom": -0.633, "structure_is_from": "Alexandria"}, {"formula": "PtIn2", "space_group": "Fm-3m", "share_of_atoms": 0.271, "formation_energy_eV_per_atom": -0.608, "structure_is_from": "the Materials Project"}, {"formula": "ZrPt3", "space_group": "P6_3/mmc", "share_of_atoms": 0.194, "formation_energy_eV_per_atom": -1.119, "structure_is_from": "the Materials Project"}, {"formula": "Zr2Pt2In", "space_group": "P4_2/mnm", "share_of_atoms": 0.035, "formation_energy_eV_per_atom": -1.063, "structure_is_from": "our own calculations"}], "energy_above_that_mixture_meV_per_atom": 74}, "structure": {"cell": {"a": 6.536}, "sites": [["Zr", "4a", 0, 0, 0], ["Ru", "4c", 0.25, 0.25, 0.25], ["Pt", "4d", 0.75, 0.75, 0.75], ["In", "4b", 0.5, 0.5, 0.5]], "relaxed_in": "r²SCAN", "before_relaxation": {"source": "a calculated one from the Alexandria database", "space_group": "F-43m", "cell": {"a": 6.573}, "sites": [["Zr", "4a", 0, 0, 0], ["Ru", "4c", 0.25, 0.25, 0.25], ["Pt", "4d", 0.75, 0.75, 0.75], ["In", "4b", 0.5, 0.5, 0.5]]}}, "notes_on_the_results": {"notes": ["The formation energy is relative to ω-Zr (lower in r²SCAN than its usual form), hcp Ru, fcc Pt and tetragonal In."]}, "run_times": {"relaxation_and_ground_state": ["The learned potential PET-MAD, first guess at the structure, which DFT may not use (4 atoms): 7 s on 4 vCPUs (AMD EPYC).", "r²SCAN single point, 6 runs: from 4 s (4 atoms, 8×8×8 k-mesh, light settings) to 67 s (16 atoms, 128 k-points, spin-polarised, light settings) on 4 vCPUs (Intel Xeon), summing to 2.5 min.", "r²SCAN single point (8 atoms, 1,728 k-points, spin-polarised): 41 s on 16 vCPUs (Intel Xeon).", "r²SCAN relaxation (4 atoms, 8×8×8 k-mesh, spin-polarised, 4 steps): 25 s on 4 vCPUs (Intel Xeon).", "r²SCAN relaxation, 2 runs (4 atoms, spin-polarised, 4 steps): 11 s (3,456 k-points) and 16 s (15×15×15 k-mesh) on 16 vCPUs (Intel Xeon).", "r²SCAN single point with band energies (8 atoms, 1,728 k-points, bands at 157 k-points, spin-polarised): 68 s on 16 vCPUs (Intel Xeon).", "r²SCAN single point with density of states (8 atoms, 245 k-points, 1,960-point k-mesh for the density of states, spin-polarised): 21 s on 16 vCPUs (Intel Xeon).", "r²SCAN+SOC single point with density of states (8 atoms, 245 k-points, 1,960-point k-mesh for the density of states): 35 s on 16 vCPUs (Intel Xeon).", "Together these used 63 vCPU-minutes."]}}